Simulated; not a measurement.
{"formula": "Cu2ZnSnS4", "space_group": "I-4", "property": "point defect", "of": {"defect": "V on Sn's site"}, "method": {"name": "r²SCAN supercell at one k-point, searched from several starting structures in PBEsol, corrected for its size, and set against HSE06's band edges", "program": "VASP 6.6.1, with our DFT code for the band edges and the permittivity, and pydefect 0.10.1 for the correction", "known_error": "Twenty-nine levels of Ti to Cu, nearly all in tetrahedral semiconductors, were 0.2 eV from measured ones on average, but both in gaps of over 3.5 eV were 0.8 too high; formation energies were 0.5 eV off for Schottky and Frenkel pairs, nearly all in halides, and a like calculation of neutral oxygen vacancies was 0.8 eV off."}, "notes": ["Charges from +1 to −1 were calculated, in a supercell of 48 atoms whose images lie 10.1 Å apart. There, at one mean-value k-point, away from Γ, VASP relaxed 13 defect structures with PBEsol, and then, with r²SCAN, the best at each charge that the defect held. A relaxation stops, often at its first step in the second functional, once it is predicted to gain under 4 meV more in the first or 8 meV in the second, and that gain is counted. One that runs out of steps may have up to 50 meV left. The size correction (after Kumagai and Oba) uses a static permittivity of 10.8 to 11.3 by axis, from our DFT code's perturbation theory with r²SCAN. That functional gives this crystal a direct gap of only 0.48 eV, so the permittivity is a rough one, from a coarse k-mesh that avoids the points of high symmetry.", "Where V has a partly filled d or f shell, its levels are less sure, since r²SCAN misplaces such a shell.", "The remaining notes are on the crystal's structure and ground state.", "r²SCAN puts Cu's and Ag's filled d levels too high, so such a compound's gap is typically 0.6 to 1.1 eV too narrow, and can close."], "caution": "Some of these results are doubtful; see the notes after them.", "values": {"host_band_gap_eV": 1.31, "stable_charges": [1, 0, -1], "transition_levels": [{"charges": "+1/0", "above_valence_band_eV": 0.45, "below_conduction_band_eV": 0.86}, {"charges": "0/-1", "above_valence_band_eV": 0.81, "below_conduction_band_eV": 0.5}], "formation_energy_with_fermi_level_at_valence_band_top_eV": {"+1": 0.64, "0": 1.09, "-1": 1.9}, "formation_energy_with_fermi_level_in_mid_gap_eV": 1.09, "growth_for_these_energies": {"favours_the_defect": "most", "chemical_potentials_from_elements_at_0_K_eV": {"V": -2.73, "Sn": -0.47}, "in_equilibrium_with": ["solid SnS from the Materials Project", "solid ZnS from the Materials Project", "solid Cu₃VS₄ from the Materials Project"]}, "unpaired_electrons": {"+1": 0, "0": 1, "-1": 2}, "capture_of_a_carrier": {"charge_before": -1, "captures": "hole", "zero_phonon_line_eV": 0.81, "relaxation_energy_eV": 0.07, "mean_phonon_energy_meV": null, "huang_rhys_factor": null, "classical_barrier_to_nonradiative_capture_eV": null, "emission_peak_if_radiative_eV": 0.74, "emission_width_at_300_K_eV": 0.15}}, "structure": {"cell": {"a": 5.414, "c": 10.823}, "sites": [["Cu", "2a", 0, 0, 0], ["Cu", "2c", 0, 0.5, 0.25], ["Zn", "2b", 0, 0, 0.5], ["Sn", "2d", 0, 0.5, 0.75], ["S", "8g", 0.2422, 0.2642, 0.3791]], "relaxed_in": "r²SCAN", "starting_structure": "a measured one from the Crystallography Open Database"}, "ground_state": {"method": "r²SCAN", "program": "our DFT code", "energy_above_hull_meV_per_atom": 2, "magnetic_order": "none"}, "notes_on_the_results": {"notes": ["Aligned by the mean electrostatic potential, HSE06's valence-band top lies 0.68 eV below r²SCAN's, and its conduction-band bottom 0.13 eV above r²SCAN's, whose gap is 0.49 eV with the supercell's settings. These values leave out spin–orbit coupling, which hardly changes the ground state's gap. Unless it is said below, a deep level stays put while those edges move, so its depth changes by that edge's shift.", "At a charge of +1, it has 4 S at 2.23 Å, where Sn had 4 S at 2.44 Å. At a charge of 0, with one unpaired electron and 72% of the atoms' spin on one V, it has 4 S at 2.29 Å, where Sn had 4 S at 2.44 Å. At a charge of −1, with two unpaired electrons and 89% of the atoms' spin on one V, it has 4 S at 2.33 Å, where Sn had 4 S at 2.44 Å.", "These energies put the crystal 2 meV per atom above its competing phases of other formulas, which is within the functional's error, so it is taken as level with them, which narrows the chemical potentials' range or fixes them.", "At a charge of −1 the defect can capture a hole from the valence-band top, which frees 0.81 eV. The atoms then move, by 1.2 amu^½ Å in mass-weighted distance, and give 0.07 eV to phonons, so the emission peaks at 0.74 eV. Of that relaxation, 0.04 eV is the correction for the cell's size, mostly for the ions' polarisation beyond it. The motion and its forces are only those within the cell. They relax too little within the cell for the phonons' energy to be told from noise, but by a classical estimate the band is 0.15 eV wide at half its height at 300 K. As it came, that energy is 48 meV, for a Huang–Rhys factor of 1.6, which is only for information. The two states' parabolas cross 1.8 eV up, which is the classical barrier to capture without light. Any error in HSE06's gap passes into these energies. This isn't the light of a transition within V's own d or f shells, which wasn't calculated. With so little relaxation the barrier can't be told from noise either. In our tests in GaN, this method's emission peaks were 0.15 to 0.9 eV too low.", "The level (+1/0) lies inside r²SCAN's own valence band, and would leave the gap if it moved with that edge to HSE06's. Only the nearest neighbours are listed, so longer bonds may be left out."]}, "run_times": {"this_property": ["Our DFT code, HSE06 single point with band energies (8 atoms, 5×5×5 k-mesh, bands at 1 k-point): 61 s on 16 vCPUs (AMD EPYC).", "Our DFT code, r²SCAN single point with band energies (8 atoms, 128 k-points, bands at 4 k-points): 10 s on 4 vCPUs (AMD EPYC).", "Our DFT code, r²SCAN DFPT permittivity and Born charges with their ground state (8 atoms, 4×4×4 k-mesh): 4.4 min on 4 vCPUs (AMD EPYC).", "Our DFT code, r²SCAN DFPT Γ-point phonons with their ground state (8 atoms, 4×4×4 k-mesh): 4.3 min on 16 vCPUs (AMD EPYC).", "pydefect, finite-size charge corrections, 12 runs: 1 to 4 s each on 4 vCPUs, summing to 33 s.", "Its runs, timed or not, include those on the perfect crystal, and any on an element, but not those behind its hull of competing phases."]}}